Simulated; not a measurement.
{"formula": "BiAuS2", "space_group": "P2/c", "property": "electric field gradients and quadrupole couplings", "method": {"name": "r²SCAN+rVV10", "program": "dft", "known_error": "These runs use's own PAW data, which differ from the ground state's."}, "notes": ["Spin–orbit coupling is left out, which can move the gradients at and beside Bi and Au. In our tests it moved some heavy elements' by next to nothing, and Bi's in Bi₂Se₃ by over half.", "The remaining notes are on the crystal's structure and ground state.", "Without spin–orbit coupling, the gap in r²SCAN+rVV10 of a compound of Pb, Bi or Po can be far wider than the real one, as it is in PbTe and Bi₂Te₃.", "With spin–orbit coupling a gap in r²SCAN+rVV10 is usually too narrow, so it needn't be nearer the real one than the gap without."], "values": {"sites": {"Bi": {"Vzz_1e21_V_per_m2": -12.9, "asymmetry": 0.68, "Vzz_axis": "along b", "isotope": "209Bi", "quadrupole_coupling_size_MHz": 132, "highest_NQR_line_MHz": 21.2}, "Au": {"Vzz_1e21_V_per_m2": -49.1, "asymmetry": 0.19, "isotope": "197Au", "quadrupole_coupling_size_MHz": 649, "highest_NQR_line_MHz": 326}, "S": {"Vzz_1e21_V_per_m2": -4.83, "asymmetry": 0.72, "isotope": "33S", "quadrupole_coupling_size_MHz": 8.11, "highest_NQR_line_MHz": 4.39}}}, "structure": {"cell": {"a": 7.018, "b": 4.33, "c": 7.037, "beta": 95.85}, "sites": [["Bi", "2e", 0, 0.3072, 0.25], ["Au", "2b", 0.5, 0.5, 0], ["S", "4g", 0.2138, 0.2547, 0.929]], "relaxed_in": "r²SCAN+rVV10", "starting_structure": "a calculated one from the Alexandria database"}, "ground_state": {"method": "r²SCAN+rVV10", "program": "dft", "energy_above_hull_meV_per_atom": 59, "magnetic_order": "none"}, "notes_on_the_results": {"notes": ["The gradients are for atoms at rest. Vzz is the tensor's principal value of largest size. A coupling is the size of eQVzz/h, for the isotope's tabulated quadrupole moment Q (Stone, IAEA, INDC(NDS)-0833, 2021, and for Bi arXiv:2503.19488).", "By Löwdin's projections in the DFT code, Bi's p orbital along the axis of Vzz holds 0.75 electrons, and the two across it 0.72 each on average. These counts move charge from anions to cations, so they compare only between sites with like neighbours, and to about 0.03 electron. In our tests an imbalance of under 0.2 electron followed the gradient poorly.", "The gradient at Au is less sure than the known error says. Those of linear gold(I) were 11 to 38% too small, and those of square-planar gold(III) up to 1.9 mm/s off, most of all where the measured one is near zero.", "The remaining notes are on the crystal's structure and ground state.", "The crystal's relaxation began in space group P1 with 8 atoms in the primitive cell, and ended within 0.03 Å of the higher symmetry of space group P2/c."]}, "run_times": {"this_property": ["r²SCAN+rVV10 single point with electric field gradients (8 atoms, 192 k-points): 27 s on 4 vCPUs (Intel Xeon).", "r²SCAN+rVV10 single point (8 atoms, 192 k-points): 18 s on 16 vCPUs (Intel Xeon).", "Together these used 6.6 vCPU-minutes."]}}